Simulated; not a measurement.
{"formula": "Ba2FeTeO6", "space_group": "I4/mmm", "property": "refractive index and optical absorption", "method": {"name": "r²SCAN+U by independent particles, moved to HSE06's gap, without excitons, local fields, phonons or spin–orbit coupling", "program": "dft", "known_error": "We have no test on magnets, and in our tests on 54 other crystals with direct gaps over 1.2 eV, it missed the refractive index measured below the gap by 3% on average."}, "notes": ["In a magnet one shift for all transitions is crude, and those within an ion's own shell, which colour many such crystals, are missing. If p, d or f levels of Te form a band edge, spin–orbit coupling mixes them, which can brighten a weak or forbidden transition, though not one that parity forbids.", "The onsets share the error of HSE06's gap. In our tests on 44 magnetic insulators of 3d metals, HSE06 missed the measured gap, mostly an edge of absorption, by 0.7 eV on average, and was usually too wide.", "The remaining notes are on the crystal's structure and ground state.", "In our tests on oxides, the gap in r²SCAN with a U missed measured ones by 0.5 eV on average, and was about as often too wide as too narrow.", "r²SCAN+U can choose the wrong magnetic order, or give one to a crystal that really has none.", "With a U, an order of the d orbitals can distort a crystal far more than it really does."], "structure": {"cell": {"a": 5.874, "c": 7.984}, "sites": [["Ba", "4d", 0, 0.5, 0.25], ["Fe", "2a", 0, 0, 0], ["Te", "2b", 0, 0, 0.5], ["O", "4e", 0, 0, 0.2553], ["O", "8h", 0.2675, 0.2675, 0]], "relaxed_in": "r²SCAN+U (U = 2.5 eV on Fe)", "starting_structure": "a calculated one from the Open Quantum Materials Database"}, "values": {"refractive_index_at_long_wavelengths": 2.03, "electronic_permittivity": 4.12, "refractive_index_at_589_nm": 2.08, "refractive_index_at_589_nm_by_polarisation": {"across c": 2.08, "along c": 2.09}, "birefringence_at_long_wavelengths": 0.015, "birefringence_at_589_nm": 0.017, "abbe_number": null, "onset_of_direct_absorption_at_1_per_μm_eV": 3.73, "onset_above_band_gap_eV": 2.02, "onset_of_direct_absorption_at_10_per_μm_eV": 4.42, "direct_absorption_at_589_nm_per_μm": 0, "efficiency_of_an_ideal_solar_cell_0.5_μm_thick_by_direct_absorption_percent": 0.9}, "ground_state": {"method": "r²SCAN+U", "program": "dft", "energy_above_hull_meV_per_atom": 16, "magnetic_order": "antiferromagnetic"}, "notes_on_the_results": {"notes": ["Every transition is moved up by 0.47 eV, which makes the least direct gap 2.10 eV, as in HSE06. The band gap in HSE06 is 1.71 eV, and without phonons nothing is absorbed between the two.", "The transition across r²SCAN+U's least direct gap is forbidden or nearly so: its Kane energy 2|p|²/m is under 0.01 eV. The first transition at that point whose mean Kane energy is 1 eV or more lies 1.64 eV higher.", "Direct absorption that is under 1 per μm, but can still matter in a thick piece, begins at the least direct gap of 2.10 eV.", "The polarisations' onsets lie close together: their spread, from where one reaches 1 per μm to where all do, is 0.03 eV.", "Up to 9 eV, the mean ε₂, smoothed by 0.1 eV, has peaks of 2.5 at 5.0 eV and 2.3 at 5.6 eV.", "The mean index rises by 0.0418 from 656 to 486 nm, for an Abbe number of 25.9, which doesn't count, since the crystal absorbs at or near those wavelengths.", "Sunlight (AM1.5G) offers 22.2 mA/cm² above the band gap of 1.71 eV, of which a film 500 nm thick on a mirror, with no reflection at its front, absorbs 0.8 by direct transitions. With only the radiative loss of a perfect absorber with that gap, a film's efficiency would be 0.9%. With so indirect a gap a real film also absorbs with a phonon's help, as silicon does, and could be far more efficient.", "The remaining notes are on the crystal's structure and ground state.", "The crystal's relaxation began in space group Fm-3m with 10 atoms in the primitive cell, and didn't keep that symmetry."]}, "run_times": {"this_property": ["HSE06 single point (20 atoms, 32 k-points, spin-polarised): 21 s on 16 vCPUs (AMD EPYC).", "r²SCAN+U single point with independent-particle optics (20 atoms, 150 k-points, 75-point k-mesh for the optics, 178 bands, k·p interpolation between the k-points, spin-polarised): 40 s on 16 vCPUs (AMD EPYC).", "r²SCAN+U single point with independent-particle optics (20 atoms, 150 k-points, 1 k-point for the optics, 59 empty bands, spin-polarised): 30 s on 16 vCPUs (AMD EPYC).", "Together these used 24 vCPU-minutes."]}}